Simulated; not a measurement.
{"material": "amorphous Si₅₁Mg₃₁B₁₈ oxide", "family": "silicate glasses and oxynitrides", "design": {"base": "Si", "second": "B", "second_percent": 18, "third": "Mg", "third_percent": 31, "fourth": null, "fourth_percent": 0, "nitrogen": 0}, "nominal_atomic_percent": {"B": 6.92, "Mg": 11.92, "O": 61.54, "Si": 19.62}, "method": "The learned potential PET-MAD-S 1.6 cooled 6 melts of about 100 atoms (starting temperature 3900 to 4300 K) at 110 to 120 K/ps, with its pressure corrected to DFT's, to 45% of their starting temperature, and then to 300 K in a few ps. r²SCAN+rVV10 then relaxed each glass's atoms and volume at 0 K. Springs kept the hot anions from pairing. So fast a quench leaves more disorder than a real glass has, and the composition may really crystallise or unmix. VASP then calculated the cells in r²SCAN+rVV10 at one k-point, without spin. A cell counts as relaxed if no force is over 0.15 eV/Å. A learned potential proposes how the ions follow a strain or a field, and directions in which it slides are pinned. That can leave one cell's modulus a fifth too high. The moduli are Voigt's averages, an upper bound. Neighbours are counted within 1.32 times the cation's usual distance to its three nearest anions, and their means are over the cations. The mean bond length averages each kind of bond's median. The formation energy is from the elements' crystals and molecules, whose runs had their own cutoff and k-meshes, with no correction. The electrons' responses are plain r²SCAN's. The spectrum is of independent electrons on a finer mesh, with the empty bands raised by HSE06's shift. Tauc's line is fitted where α is 30,000 to 200,000 per cm, and no gap is given where it ends well below the cells' lowest transitions. The index is at 633 nm, from ε∞ in a finite field, with that spectrum's dispersion.", "check_against_measurements": {"summary": "Against measurements on dense films and bulk glasses of oxides and oxynitrides, this method's mean error, and its root-mean-square error in a change, were: density 1% low and 5% (45 cases); Young's modulus 18% low and 21% (29 cases); index 1% high and 3% (34 cases); dielectric constant κ 3% low and 37% (76 cases); Tauc gap 13% low and 23% (31 cases, and 1 with no value). Over amorphous materials of all sorts, they were 1% high and 2% for 50 bond lengths, and 1% high and 13% for 53 coordination numbers. No formation energy or thermal conductivity was compared.", "properties": {"density": {"bar": "met", "least_change_taken_as_resolved": "12%"}, "Young's modulus": {"bar": "missed, with an error in a change of 21% (23% among films), against a bar of 11% and 64% for predicting no change", "least_change_taken_as_resolved": "26%"}, "refractive index": {"bar": "missed, with an error in a change of 4.1% among films, against a bar of 3.5% and 19% for predicting no change", "least_change_taken_as_resolved": "7%"}, "dielectric constant κ": {"bar": "missed, with an error in a change of 37% (45% among films), against a bar of 15% and 90% for predicting no change", "least_change_taken_as_resolved": "45%"}, "Tauc gap": {"bar": "missed, with an error in a change of 23%, against a bar of 9% and 39% for predicting no change", "least_change_taken_as_resolved": "26%"}, "mean bond length": {"bar": "missed, with an error in a change of 2.7% among films, against a bar of 2% and 22% for predicting no change", "least_change_taken_as_resolved": "4%"}, "mean coordination number": {"bar": "missed, with an error in a change of 13% (15% among films), against a bar of 10% and 69% for predicting no change", "least_change_taken_as_resolved": "17%"}}}, "density_g_per_cm3": {"mean": 2.527, "standard_error": 0.018, "cells": 6}, "youngs_modulus_gpa": {"mean": 73.663, "standard_error": 4.101, "cells": 6}, "refractive_index": {"mean": 1.545, "standard_error": 0.005, "cells": 4}, "static_dielectric_constant": {"mean": 5.739, "standard_error": 0.22, "cells": 4}, "tauc_gap_ev": {"mean": 6.473, "standard_error": 0.072, "cells": 4}, "mean_coordination": {"mean": 4.052, "standard_error": 0.018, "cells": 6}, "mean_bond_length_angstrom": {"mean": 1.734, "standard_error": 0.003, "cells": 6}, "formation_energy_ev_per_atom": {"mean": -2.893, "standard_error": 0.009, "cells": 6}, "reuss_lower_bound_on_youngs_modulus_gpa": 61.745, "neighbours": {"B": {"O": {"number": 3.071, "median_distance_angstrom": 1.381}}, "Mg": {"O": {"number": 4.681, "median_distance_angstrom": 2.024}}, "O": {"B": {"number": 0.348, "median_distance_angstrom": 1.381}, "Mg": {"number": 0.908, "median_distance_angstrom": 2.024}, "Si": {"number": 1.278, "median_distance_angstrom": 1.623}}, "Si": {"O": {"number": 4.017, "median_distance_angstrom": 1.623}}}, "spectrum": {"note": "Near and below the gap it includes the defect states that so fast a quench leaves.", "photon_energy_ev": [5.5, 6.0, 6.5, 7.0, 7.5, 8.0, 8.5, 9.0, 9.5], "epsilon_2": [0.0, 0.006, 0.032, 0.085, 0.181, 0.277, 0.505, 0.727, 1.056]}, "notes_on_the_results": {"remarks": ["HSE06's highest filled and lowest empty levels at Γ, which may be a defect's, lie 5.75, 6.12, 5.89, 5.74 eV apart in the cells. It puts the six levels on each side of the gap 1.15 eV further apart, on average, than r²SCAN does.", "Tauc's line is fitted to the cells' mean r²SCAN spectrum of independent electrons, raised by that much, where α is 30,000 to 200,000 cm⁻¹. α first reaches 10,000 cm⁻¹ at 6.70 eV and 100,000 cm⁻¹ at 8.35 eV.", "The cells' own indices are 1.539, 1.554, 1.551, 1.535, and those cells' mean density is 2.514 g/cm³."]}, "run_times": ["melt and quench on the learned potential PET-MAD-S 1.6 (with VASP's single points, to correct its pressure), 6 runs (99 to 104 atoms): 7,210 to 10,115 s each on 4 vCPUs (AMD EPYC).", "r²SCAN+rVV10 relaxation in VASP, 6 runs (99 to 104 atoms): 246 to 863 s each on 16 vCPUs (AMD EPYC, Intel Xeon).", "r²SCAN response to a field in VASP, 4 runs (99 to 104 atoms): 497 to 1,345 s each on 16 vCPUs (AMD EPYC, Intel Xeon).", "r²SCAN+rVV10 force constants in VASP, 4 runs (99 to 104 atoms): 544 to 675 s each on 16 vCPUs (AMD EPYC, Intel Xeon).", "r²SCAN+rVV10 elastic constants in VASP, 6 runs (99 to 104 atoms): 533 to 1,112 s each on 16 vCPUs (AMD EPYC, Intel Xeon).", "HSE06 levels in VASP, 4 runs (99 to 104 atoms): 124 to 160 s each on 16 vCPUs (AMD EPYC).", "r²SCAN optical spectrum in VASP, 4 runs (99 to 104 atoms): 372 to 540 s each on 16 vCPUs (AMD EPYC, Intel Xeon).", "r²SCAN response to a field in VASP (again, by damped steps, as the Born charges had missed their sum rule) (104 atoms): 2,241 s on 16 vCPUs (AMD EPYC)."]}